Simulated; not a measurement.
{"formula": "La3In2Al2", "space_group": "C2/m", "property": "relaxed structure and formation energy", "method": {"name": "r²SCAN", "program": "dft", "known_error": "On alloys and other crystals with few anions or none in our tests, it missed measured formation enthalpies by 0.05 eV per atom and volumes by 1.5% on average. Its competing phases and elements may have used any of our builds. Put on one zero, their energies agreed within 0.13 meV per atom in nine of ten, but about one magnetic run in fifty ended in another state."}, "notes": ["The hull is built from a list of measured and predicted phases of these elements, in the same method. Most of those were relaxed by a learned potential and then loosely by DFT, which in a few left the potential's cell as it was.", "The states at the Fermi level are averaged over about 0.1 eV.", "A label such as La1 counts that element's sites, in the structure's order.", "The formation energy is relative to double hcp La, tetragonal In and fcc Al.", "Our list of phases has no other structure of this formula, so none was compared."], "caution": "Some of these results are doubtful; see the notes after them.", "values": {"formation_energy_eV_per_atom": -0.556, "energy_above_hull_meV_per_atom": 53, "cohesive_energy_eV_per_atom": 3.95, "band_gap_eV": 0.0, "states_at_fermi_level_per_eV_per_atom": 0.7, "unenhanced_sommerfeld_coefficient_mJ_per_K2_per_mol_of_atoms": 1.65, "density_g_per_cm3": 5.58, "volume_Å3_per_atom": 29.77, "magnetic_order": "ferromagnetic", "kind_of_order_is_decided_in_this_method": true, "net_moment_μB_per_formula_unit": 0.72, "dimensions_of_bonding": 3, "is_polar": false, "nearest_neighbours_Å": {"Al–Al": 2.58, "In–Al": 2.75, "La–Al": 3.27}, "neighbours": {"La1": "6 Al (4 at 3.39 and 2 at 3.54 Å) and 4 In at 3.51 Å", "La2": "3 Al (1 at 3.27 and 2 at 3.34 Å), 5 In (1 at 3.33, 2 at 3.41 and 2 at 3.50 Å) and 2 La at 4.00 Å", "In": "1 Al at 2.75 Å, 1 In at 3.22 Å and 7 La at 3.33 to 3.51 Å", "Al": "2 Al at 2.58 Å, 1 In at 2.75 Å and 6 La at 3.27 to 3.54 Å"}, "lowest_mixture_of_other_formulas": [{"formula": "LaIn", "space_group": "I4/mmm", "share_of_atoms": 0.571, "formation_energy_eV_per_atom": -0.66, "structure_is_from": "our own calculations"}, {"formula": "LaAl2", "space_group": "Fd-3m", "share_of_atoms": 0.429, "formation_energy_eV_per_atom": -0.541, "structure_is_from": "the Materials Project"}], "energy_above_that_mixture_meV_per_atom": 53}, "structure": {"cell": {"a": 12.096, "b": 4.382, "c": 8.594, "beta": 113.8}, "sites": [["La", "2a", 0, 0, 0], ["La", "4i", 0.1906, 0, 0.6455], ["In", "4i", 0.4716, 0, 0.6674], ["Al", "4i", 0.3078, 0, 0.061]], "relaxed_in": "r²SCAN", "before_relaxation": {"source": "a calculated one from the Alexandria database", "space_group": "C2/m", "cell": {"a": 12.105, "b": 4.338, "c": 8.599, "beta": 113.34}, "sites": [["La", "2a", 0, 0, 0], ["La", "4i", 0.1918, 0, 0.6481], ["In", "4i", 0.4694, 0, 0.6664], ["Al", "4i", 0.3095, 0, 0.06]]}}, "notes_on_the_results": {"notes": ["DFT reaches this structure both by itself and after a learned potential has taken the relaxation's first steps. No distortion of lower symmetry was looked for, except any that an order of spins or orbitals brings, so the crystal may be unstable against one.", "DFT often gives a metal weak moments that the real one lacks, so this one's may not be real."]}, "run_times": {"relaxation_and_ground_state": ["The learned potential PET-MAD, first guess at the structure, which DFT may not use (7 atoms): 16 s on 4 vCPUs (AMD EPYC).", "r²SCAN single point, 8 runs (7 atoms): from 10 s (189 k-points, light settings) to 40 s (189 k-points, spin-polarised, light settings) on 4 vCPUs (AMD EPYC), summing to 2.9 min.", "r²SCAN single point, 6 runs: from 10 s (7 atoms, 480 k-points) to 31 s (14 atoms, 96 k-points, spin-polarised, light settings) on 16 vCPUs (AMD EPYC), summing to 1.8 min.", "r²SCAN relaxation, 5 runs (7 atoms): from 13 s (72 k-points, spin-polarised, 5 steps) to 43 s (240 k-points, spin-polarised, 9 steps) on 16 vCPUs (AMD EPYC), summing to 1.9 min.", "r²SCAN single point with band energies (7 atoms, 480 k-points, bands at 264 k-points, spin-polarised): 37 s on 16 vCPUs (AMD EPYC).", "Together these used 81 vCPU-minutes."]}}